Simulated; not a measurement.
{"formula": "Mg2ZnCrN4", "space_group": "I-42m", "property": "Seebeck coefficient against doping and temperature", "of": {"carriers": "electrons"}, "method": {"name": "Boltzmann equation at a constant relaxation time, on HSE06's bands with spin–orbit coupling, as our own script fitted them to its levels and r²SCAN's", "program": "The DFT code and BoltzTraP2 26.3.1", "known_error": "In our only tests with gaps over 1 eV in r²SCAN, on three oxides and TiCoSb, whose gaps reach 2.2 eV, it fell short of all 14 measured coefficients, typically by a third."}, "notes": ["BoltzTraP2 interpolated the bands from 202 k-points that symmetry leaves distinct, and misses further points near the edges by about 1 meV.", "Each mass is that of one parabolic band with as many electrons and the same conductivity or Seebeck coefficient.", "The values without an axis are for grains of all orientations side by side.", "While one sign of carrier conducts, the coefficient depends on how the relaxation time changes with energy, and not on its length. The second set of values has scattering in proportion to the density of states, which in doped crystals missed measurements by more, nearly always falling short, and sometimes had the wrong sign.", "The highest power factor is sought among the dopings of 10¹⁷ to 10²¹ per cm³ that give the coefficient the carriers' own sign, and leave the Fermi level within 0.5 eV of the gap.", "Doping only moves the Fermi level in the static crystal's bands, which is crude at 10²¹ per cm³. Phonon drag and polarons are left out, and whether the crystal can be so doped or so heated isn't calculated."], "structure": {"cell": {"a": 4.562, "c": 9.011}, "sites": [["Mg", "4d", 0, 0.5, 0.25], ["Zn", "2a", 0, 0, 0], ["Cr", "2b", 0, 0, 0.5], ["N", "8i", 0.221, 0.221, 0.3895]], "relaxed_in": "r²SCAN", "starting_structure": "a calculated one from the Alexandria database"}, "values": {"net_doping_per_cm3": [1e+18, 1e+19, 1e+20, 1e+21], "seebeck_coefficient_microvolt_per_K": {"300 K": [-502, -306, -133, -42], "600 K": [-601, -404, -216, -77], "900 K": [-660, -462, -269, -106]}, "seebeck_coefficient_with_scattering_by_density_of_states_microvolt_per_K": {"300 K": [-444, -251, -89, -21], "600 K": [-538, -341, -156, -44], "900 K": [-595, -397, -206, -67]}, "seebeck_coefficient_by_axis_microvolt_per_K": {"a": {"300 K": [-502, -307, -134, -44], "600 K": [-603, -406, -218, -80], "900 K": [-663, -465, -272, -109]}, "c": {"300 K": [-495, -299, -123, 3], "600 K": [-574, -377, -184, -14], "900 K": [-614, -416, -220, -37]}}, "conductivity_over_relaxation_time_1e18_per_ohm_m_s": {"300 K": [0.032, 0.32, 3.1, 25], "600 K": [0.03, 0.3, 2.9, 24], "900 K": [0.027, 0.27, 2.7, 23]}, "conductivity_over_relaxation_time_by_axis_1e18_per_ohm_m_s": {"a": {"300 K": [0.045, 0.44, 4.3, 36], "600 K": [0.041, 0.41, 4.0, 35], "900 K": [0.039, 0.39, 3.8, 34]}, "c": {"300 K": [0.0079, 0.078, 0.72, 3.0], "600 K": [0.0065, 0.064, 0.59, 2.7], "900 K": [0.005, 0.05, 0.47, 2.4]}}, "fermi_level_above_the_conduction_band_bottom_eV": {"300 K": [-0.08, -0.02, 0.06, 0.27], "600 K": [-0.23, -0.11, 0.03, 0.26], "900 K": [-0.4, -0.22, -0.03, 0.25]}, "conductivity_mass_in_electron_masses": {"300 K": [0.87, 0.88, 0.91, 1.1], "600 K": [0.95, 0.95, 0.98, 1.2], "900 K": [1.0, 1.0, 1.0, 1.2]}, "seebeck_mass_in_electron_masses": {"300 K": [1.1, 1.1, 1.1, 1.4], "600 K": [1.2, 1.2, 1.2, 1.3], "900 K": [1.2, 1.2, 1.2, 1.3]}, "highest_power_factor_over_relaxation_time_1e10_W_per_m_K2_s": {"300 K": 5.5, "600 K": 16, "900 K": 28}, "doping_at_that_power_factor_per_cm3": {"300 K": 1e+20, "600 K": 4e+20, "900 K": 6e+20}, "seebeck_coefficient_at_that_power_factor_microvolt_per_K": {"300 K": -126, "600 K": -121, "900 K": -142}, "gap_of_these_bands_eV": 1.91}, "ground_state": {"method": "r²SCAN", "program": "dft", "energy_above_hull_meV_per_atom": 37, "magnetic_order": "none"}, "notes_on_the_results": {"notes": ["The bands are r²SCAN's, corrected by a fit to HSE06's own levels at 50 k-points. Near the edges the fit misses a point that is left out of it by about 1 meV, on average.", "The bands have a gap of 1.91 eV, against a gap of 1.07 eV in r²SCAN with spin–orbit coupling.", "Within 0.3 eV of their bottom, the conduction bands have minima at the zone-boundary point k = (0, 0, 1) (one valley). Here k is in the reciprocal axes of the conventional cell. Valleys with a barrier of under 15 meV between them count as one.", "The remaining notes are on the crystal's structure and ground state.", "At its size, the gap in r²SCAN is typically 20 to 40% too narrow, by our tests, and can be under half the real one."]}, "run_times": {"this_property": ["r²SCAN+SOC single point with band energies, 2 runs (8 atoms, 5×5×5 k-mesh): 13 s (bands at 48 k-points) and 25 s (bands at 178 k-points) on 16 vCPUs (Intel Xeon).", "r²SCAN+SOC single point with band energies, 2 runs (8 atoms, 5×5×5 k-mesh): 15 s (bands at 12 k-points) and 19 s (bands at 16 k-points) on 4 vCPUs (Intel Xeon).", "Gaussian-process model of a hybrid's correction to the bands, 3 runs: 1 to 2 s each on 4 vCPUs (AMD EPYC), summing to 5 s.", "HSE06+SOC single point with band energies, 2 runs (8 atoms, 75 k-points, light settings): 83 s (bands at 21 k-points) and 1.7 min (bands at 17 k-points) on 16 vCPUs (Intel Xeon).", "BoltzTraP2, band interpolation and Boltzmann transport (8 atoms, 12 bands, 202 irreducible k-points): 12 s on 4 vCPUs (AMD EPYC).", "BoltzTraP2, band interpolation and search for valleys (8 atoms, 12 bands, 202 irreducible k-points): 5 s on 4 vCPUs (AMD EPYC).", "Together these used 63 vCPU-minutes."]}}